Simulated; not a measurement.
{"formula": "Li3USn2S6", "space_group": "C2/m", "property": "band gap", "method": {"name": "HSE06, without phonons or spin–orbit coupling", "program": "dft", "known_error": "We have no test on such magnets, and in our tests on four magnetic dioxides of actinides HSE06 missed the measured gap by 0.3 eV on average."}, "notes": ["Whether the gap is direct is judged in the zone of the magnetic cell, which is twice as large as the crystal's primitive cell and folds its bands.", "Spin–orbit coupling, which is left out, splits a partly filled f shell, and may change this gap markedly.", "The remaining notes are on the crystal's structure and ground state.", "A partly filled 5f shell has several states in r²SCAN, and a calculation can end in one that is up to 0.1 eV per atom above the lowest, with another gap and another ranking of the magnetic orders.", "The ground state's moments on uranium are the spins alone, without the orbital moments that spin–orbit coupling brings. The real moments on uranium, and their order, may be quite different, or they may vanish.", "r²SCAN puts the filled 5f levels of uranium too high and the empty ones too low, so the real gap may be much wider than r²SCAN's.", "r²SCAN can choose the wrong magnetic order, or give one to a crystal that really has none."], "values": {"band_gap_eV": 1.46, "gap_type": "indirect", "least_direct_gap_eV": 1.56, "band_gap_with_spin_orbit_eV": null}, "structure": {"cell": {"a": 6.962, "b": 12.268, "c": 6.469, "beta": 110.17}, "sites": [["Li", "2a", 0, 0, 0], ["Li", "4g", 0, 0.3548, 0], ["U", "2d", 0, 0.5, 0.5], ["Sn", "4h", 0, 0.1702, 0.5], ["S", "4i", 0.2649, 0, 0.7418], ["S", "8j", 0.2325, 0.3473, 0.7518]], "relaxed_in": "r²SCAN", "starting_structure": "a calculated one from the Alexandria database"}, "ground_state": {"method": "r²SCAN", "program": "dft", "energy_above_hull_meV_per_atom": 49, "band_gap_eV": 0.89, "band_gap_with_spin_orbit_eV": 0.75, "magnetic_order": "antiferromagnetic"}, "notes_on_the_results": {"notes": ["HSE06 with spin–orbit coupling isn't set up here for magnets. The change that the coupling makes in r²SCAN would leave a gap of 1.32 eV, but what it does to this partly filled shell there needn't hold in HSE06."]}, "run_times": {"this_property": ["HSE06 single point with band energies (24 atoms, 18 k-points, bands at 6 k-points, spin-polarised): 12 min on 16 vCPUs (Intel Xeon).", "HSE06 single point with band energies (24 atoms, 18 k-points, bands at 6 k-points, spin-polarised): 19 min on 32 vCPUs (Intel Xeon).", "PBEsol+U single point, 2 runs (24 atoms, 9 k-points, spin-polarised): 14 to 38 s each on 4 vCPUs (Intel Xeon).", "PBEsol+U single point (24 atoms, 9 k-points, spin-polarised): 53 s on 16 vCPUs (Intel Xeon).", "PBEsol+U search for the lowest filling of the orbitals (24 atoms, 9 k-points, spin-polarised, light settings): 6.0 min on 4 vCPUs (Intel Xeon).", "Together these used 14 vCPU-hours."]}}